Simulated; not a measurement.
{"kind": "the pinning of a ferroelectric domain wall by a point defect", "material": "Hf₀.₅Zr₀.₅O₂ (ordered, in planes that alternate along c)", "phase": "the polar orthorhombic phase (Pca2₁), with its long axis a, its polar and spacer layers of oxygen stacked along b, and its polar axis c. Its non-polar parent is taken as the cubic fluorite", "condition": "on its own relaxed lattice", "wall": "180° wall on (010), with the tetragonal pattern reversed and the polar layers in register, which is locally Pbca", "domains": "B is A under the operation (a,b,−c) about a cation's site of the cubic fluorite. The tetragonal pattern is the oxygen columns' alternating shift along a.", "route": "As the wall moves, the threefold oxygens pass through the cations' plane, into the next tetrahedron along c. A layer that is half switched shears towards the monoclinic phase, and isn't counted as a form of this wall.", "defect": "an interstitial O, with a charge of −2", "method": "Plane-wave PAW DFT at 0 K, with no applied field and no zero-point energy, in our DFT code, whose builds are named with the runs below. The main method is r²SCAN+rVV10, on whose forces the structures were relaxed. The periodic cell has 168 sites and two walls, and is 35 Å long. Its vectors are held at the clean cell's, midway through a step. The defect repeats every 7.3 Å along the wall, one to 53 Å², and every energy is for that area. A uniform background balances its charge, with no correction. Its images make a charged sheet, whose field can attract a wall that is more polarisable than a domain. One wall was put at 4 places, 5.0 Å apart. At each, the defect began on its own site, wherever the switching had carried that, and its diffusion wasn't searched. Deep in a domain the defect lies 11.3 Å or more from either wall. Each time DFT relaxed it, the learned potential PET-MAD then relaxed 11 shaken copies, and DFT tried the lowest other forms that it found, and those from the wall's other places, if any. PET-MAD also relaxed up to 16 starts each time with one nearby oxygen moved by about 1 Å. DFT tried up to three low forms from those, and any like forms from the other places, short of a hop, which lowered none of the structures. A wall's stated distance leaves out any slide or lean of under a fifth of a step. At its lowest place, the host's moves and any empty site count from a clean cell whose wall lies only about there, which can shift them by 0.1 Å or more. A climbing elastic band joins each place to the next. It began on the clean wall's path, and on another too where PET-MAD found a lower one from other orders of the moving rows. The values in r²SCAN, PBEsol, LDA and HSE06 are single points on the main method's structures, stretched to each one's own lattice, which tend to agree better than separate relaxations would. Our DFT code's energies are on a shifted 2×2×1 k-mesh, at a cutoff of 540 eV (510 in HSE06). Its search for lower electronic states was on for each of those points, which were closed shells, without spin.", "numerical_checks": "For 55 cases in AlN, GaN and ZnO, a cell of 1.5 or 2 times the area, with longer columns, changed 54 bindings by 0.012 eV on average (7% of their mean size, and 0.15 eV at most, though some under 0.04 eV rose by half or more), and one by 0.22 eV, or 46% (GaN's N vacancy with a charge of +3, which took another form in the wider cell). But the barrier through the defect, less the clean wall's, fell in 46 of the 47 that have one, on average by about 100% of its mean size, and in nine enough to change its sign. For three defects in PbTiO₃, at 2.25 times the area, those two changes were 27% and 87%. For six at HfO₂'s Pbca wall, at twice the area, they were 7% and 104%, and for a charged vacancy the second changed sign. At another of HfO₂'s (010) walls three bindings fell by 8 to 38%, most for a charged vacancy that had held the wall partway through a step. So barriers, and such bindings, hold only for the cell that is named. Other walls of fluorites, and the niobates, hadn't been compared so. In 16 cases VASP's bindings on the same structures differed by 4% on average. Three times as many shaken copies changed none of 15 defects in AlN, HfO₂ and PbTiO₃ by over 1 meV, but shakes can miss a lower form altogether. Only fluorites can have had such starts, and the method says if they did. ", "series": ["The 180° wall on (010), with the tetragonal pattern reversed and the polar layers in register, which is locally Pbca, moving so that the threefold oxygens pass through the cations' plane, into the next tetrahedron along c, in Hf₀.₅Zr₀.₅O₂ (ordered, in planes that alternate along c), on its own relaxed lattice, with a defect at (0.5, 0, 1) of the non-polar parent's cell, in a supercell of 168 sites, changing the defect", "The 180° wall on (010), with the tetragonal pattern reversed and the polar layers in register, which is locally Pbca, moving so that the threefold oxygens pass through the cations' plane, into the next tetrahedron along c, with an interstitial O, with a charge of −2, at (0.5, 0, 1) of the non-polar parent's cell, in a supercell of 168 sites, changing the crystal"], "lab_check": "No measured wall energy, barrier or binding energy was found for HfO₂ or ZrO₂, so these values are unchecked. Of the first twelve 180° walls calculated in Hf₀.₅Zr₀.₅O₂, the main method's lowest is the one that is locally Pbca, which is the one that has been imaged (PMC8814215). That is a weak test, since earlier calculations agree. A preprint's line scans find more La at two of HfO₂'s walls than in the domains (arXiv:2603.15041), and our mark, set beforehand, was that La paired with a vacancy binds by over 0.05 eV at more than half of the walls. It does so at four of the six that were calculated, one of them by only 0.07 eV, and the other two give no binding, since the vacancy hops. That too is weak, as it tests only a sign, and our rule for telling a hop was settled after those runs.", "doubts": ["Some of these results are doubtful; see the notes after them."], "frame": "The wall lies in the xy plane, with the domain A above it and B below, and a step moves it upwards, so that B grows. From the non-polar parent, A's cations are shifted against its anions towards +x, and B's towards −x, and at a 90° wall both towards +z as well. A row is a line of atoms along x.", "meanings": "The binding energy is how far the lowest of the wall's places lies below the defect deep in the domain that it prefers. It's about zero or negative for a defect that repels the wall. The highest climb is the largest rise from any place to a later one as the wall passes, where steps beyond those calculated are taken to have the clean barrier.", "binding_energy_eV": {"r²SCAN+rVV10": 0.022, "r²SCAN": 0.022, "PBEsol": 0.021, "LDA": 0.02, "HSE06": 0.023}, "energy_deep_in_B_less_that_deep_in_A_eV": {"r²SCAN+rVV10": 0.001, "r²SCAN": 0.0, "PBEsol": 0.0, "LDA": 0.001, "HSE06": -0.001}, "clean_wall's_barrier_eV": {"r²SCAN+rVV10": 0.743, "r²SCAN": 0.774, "PBEsol": 0.729, "LDA": 0.766, "HSE06": 0.849}, "highest_climb_to_pass_the_defect_upwards_and_downwards_eV": {"r²SCAN+rVV10": [0.981, 0.967], "r²SCAN": [0.989, 0.976], "PBEsol": [0.948, 0.935], "LDA": [1.0, 0.986], "HSE06": [1.052, 1.04]}, "in_r²SCAN+rVV10": {"clean_wall_energy_mJ_per_m2": -31, "single_domain": {"lattice_Å": {"a": 5.251, "b": 5.039, "c": 5.063}, "change_of_polarisation_as_the_wall_passes_by_Berry_phases_µC_per_cm2": 134.4}, "deep_in_A": {"furthest_move_of_a_host_atom": "O, by 1.50 Å"}, "deep_in_B": {"furthest_move_of_a_host_atom": "O, by 1.50 Å"}, "at_the_lowest_of_the_wall's_places": {"furthest_move_of_a_host_atom": "O, by 1.50 Å"}}, "from_the_last_filled_level_to_the_first_empty_one_on_the_k-mesh_deep_in_A_deep_in_B_and_at_the_lowest_place_eV": {"about": "The charged sheet bends the bands across this cell, which can narrow these by 1 eV or more, and in a squat cell its images can widen them. So they're neither the crystal's gap nor a lone defect's level.", "r²SCAN+rVV10": [3.44, 3.44, 3.42], "HSE06": [4.42, 4.43, 4.41], "with_the_walls_and_no_defect": {"r²SCAN+rVV10": 4.6, "HSE06": 5.72}}, "structure_in_r²SCAN+rVV10": {"about": "The atoms within 3.9 Å of the defect at the lowest of the wall's places, in Å from it.", "atoms": ["O 0.000 0.000 0.000", "Zr -1.493 0.910 -1.221", "Hf 1.434 -0.975 -1.247", "Zr -1.098 -1.341 1.304", "Hf 1.204 1.314 1.353", "O 2.149 0.867 -0.348", "O -2.109 -1.008 -0.415", "O 1.613 -1.816 0.588", "O -1.704 1.719 0.633", "O 0.032 0.045 2.505", "O -0.015 -0.009 -2.591", "O 0.684 3.066 0.489", "O -0.682 -3.175 0.514", "O 0.048 -2.496 -2.232", "O -0.029 2.572 -2.268", "O -2.531 -0.134 2.352", "O 2.564 -0.113 2.362", "O 2.522 -0.030 -2.776", "O -2.573 -0.027 -2.786", "O -0.044 2.570 2.832", "O 0.026 -2.595 2.840"]}, "notes_on_the_results": {"doubts": ["Deep in A the defect shifted 2 of the rows beside it by over a third of a reversal.", "Deep in B the defect shifted 2 of the rows beside it by over a third of a reversal.", "In 1 of the 6 relaxed structures, which are marked below, a host atom lies over 1 Å from its place in the clean cell, so the defect has changed its form there. Any value that rests on them includes that change, which in so narrow a cell can take in a whole layer of oxygen. Such a layer can be half reversed, so the wall's stated distances are then only nominal, a lower form at one place may have been refused as another's, and one step's barrier isn't like for like with other defects'.", "The extra oxygen is just like the host's, and can hold its own layer partly reversed. So two neighbouring places below can be the same wall with that oxygen moved sideways, and no one barrier is given for a step through the defect.", "Band 1 has more humps than its images resolve, so a lower form or path may have been missed.", "Band 3 has more humps than its images resolve, so a lower form or path may have been missed."]}, "run_times": ["r²SCAN+rVV10 relaxation of the unit cell in our DFT code, with starts or steps proposed by the learned potential PET-MAD, and its Berry phases (12 atoms): 55 s on 8 vCPUs (AMD EPYC).", "r²SCAN+rVV10 relaxations and elastic bands of a clean wall in our DFT code, with starts or steps proposed by the learned potential PET-MAD (84 atoms): 2,424 s on 8 vCPUs (AMD EPYC).", "r²SCAN+rVV10 single points in our DFT code, with a search for lower electronic states (84 atoms): 437 s on 8 vCPUs (AMD EPYC).", "r²SCAN+rVV10 relaxations and elastic bands of the clean wall in the defect's cell, in our DFT code, with starts or steps proposed by the learned potential PET-MAD (168 atoms): 2,375 s on 16 vCPUs (AMD EPYC).", "r²SCAN+rVV10 relaxations of the defect with the wall at one place, in our DFT code, with starts or steps proposed by the learned potential PET-MAD, 6 runs (169 atoms): 372 to 974 s each on 16 vCPUs (AMD EPYC, AMD EPYC 9755, Intel Xeon).", "r²SCAN+rVV10 relaxations in our DFT code, where the defect's forms at the wall's places differed, from each other's, 2 runs (169 atoms): 8 to 1,852 s each on 16 vCPUs (AMD EPYC, Intel Xeon 6975P-C).", "a search by the learned potential PET-MAD for forms of the defect with one anion moved far, and r²SCAN+rVV10 relaxations in our DFT code of any low ones, 6 runs (169 atoms): 141 to 303 s each on 16 vCPUs (AMD EPYC, AMD EPYC 9755, Intel Xeon).", "r²SCAN+rVV10 elastic bands of one step of the wall, in our DFT code, with starts or steps proposed by the learned potential PET-MAD, 3 runs (169 atoms): 2,735 to 5,105 s each on 16 vCPUs (AMD EPYC 9755, Intel Xeon).", "r²SCAN+rVV10 single points in our DFT code, with a search for lower electronic states, 2 runs (168 to 169 atoms): 890 to 1,502 s each on 16 vCPUs (AMD EPYC, Intel Xeon).", "r²SCAN relaxation of the unit cell in our DFT code, with starts or steps proposed by the learned potential PET-MAD, and its Berry phases (12 atoms): 61 s on 8 vCPUs (AMD EPYC).", "r²SCAN single points in our DFT code, with a search for lower electronic states, 2 runs (168 to 169 atoms): 510 to 1,386 s each on 16 vCPUs (AMD EPYC).", "PBEsol relaxation of the unit cell in our DFT code, with starts or steps proposed by the learned potential PET-MAD, and its Berry phases (12 atoms): 62 s on 8 vCPUs (AMD EPYC).", "PBEsol single points in our DFT code, with a search for lower electronic states, 2 runs (168 to 169 atoms): 117 to 319 s each on 16 vCPUs (AMD EPYC, Intel Xeon).", "LDA relaxation of the unit cell in our DFT code, with starts or steps proposed by the learned potential PET-MAD, and its Berry phases (12 atoms): 55 s on 8 vCPUs (AMD EPYC).", "LDA single points in our DFT code, with a search for lower electronic states, 2 runs (168 to 169 atoms): 130 to 313 s each on 16 vCPUs (AMD EPYC).", "HSE06 relaxation of the unit cell in our DFT code, with starts or steps proposed by the learned potential PET-MAD (12 atoms): 60 s on 8 vCPUs (AMD EPYC).", "HSE06 single points in our DFT code, with a search for lower electronic states (168 atoms): 93 s on one H200.", "HSE06 single points in our DFT code, with a search for lower electronic states (169 atoms): 11,423 s on 16 vCPUs (AMD EPYC)."]}